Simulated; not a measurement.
{"formula": "Cs2GeBr2Cl4", "space_group": "I4/mmm", "property": "electric field gradients and quadrupole couplings", "method": {"name": "r²SCAN+rVV10", "program": "dft", "known_error": "In our tests on 74 crystals, 83 quadrupole couplings of various elements lay typically 10% from the measured ones, and within 25% four times in five, though small ones can be far off."}, "notes": ["The gradients are for atoms at rest. Vzz is the tensor's principal value of largest size. A coupling is the size of eQVzz/h, for the isotope's tabulated quadrupole moment Q (Stone, IAEA, INDC(NDS)-0833, 2021).", "The remaining notes are on the crystal's structure and ground state.", "The gap of a halide in r²SCAN+rVV10 is typically 25 to 35% too narrow, by our tests."], "values": {"sites": {"Cs": {"Vzz_1e21_V_per_m2": 1.32, "asymmetry": 0.0, "isotope": "133Cs", "quadrupole_coupling_size_MHz": 0.109, "highest_NQR_line_MHz": 0.023}, "Ge": {"Vzz_1e21_V_per_m2": -0.48, "asymmetry": 0.0, "isotope": "73Ge", "quadrupole_coupling_size_MHz": 2.26, "highest_NQR_line_MHz": 0.377}, "Br": {"Vzz_1e21_V_per_m2": 43.4, "asymmetry": 0.0, "isotope": "79Br", "quadrupole_coupling_size_MHz": 324, "highest_NQR_line_MHz": 162}, "Cl": {"Vzz_1e21_V_per_m2": 19.9, "asymmetry": 0.03, "Vzz_axis": "at right angles to c (towards a neighbouring Ge)", "isotope": "35Cl", "quadrupole_coupling_size_MHz": 39.3, "highest_NQR_line_MHz": 19.6}}}, "structure": {"cell": {"a": 7.407, "c": 9.997}, "sites": [["Cs", "4d", 0, 0.5, 0.25], ["Ge", "2a", 0, 0, 0], ["Br", "4e", 0, 0, 0.2482], ["Cl", "8h", 0.2218, 0.2218, 0]], "relaxed_in": "r²SCAN+rVV10", "starting_structure": "a calculated one from the Alexandria database"}, "ground_state": {"method": "r²SCAN+rVV10", "program": "dft", "energy_above_hull_meV_per_atom": 4, "magnetic_order": "none"}, "notes_on_the_results": {"notes": ["Among the atoms of Cl, Vzz lies along 2 different directions.", "By Löwdin's projections, Cl's p orbital along the axis of Vzz holds 1.56 electrons, and the two across it 1.89 each on average. These counts move charge from anions to cations, so they compare only between sites with like neighbours, and to about 0.03 electron. In our tests such counts followed large changes of a gradient, but not always those of about 10%."]}, "run_times": {"this_property": ["r²SCAN+rVV10 single point with electric field gradients (9 atoms, 5×5×5 k-mesh): 17 s on 4 vCPUs (Intel Xeon).", "r²SCAN+rVV10 single point (9 atoms, 5×5×5 k-mesh): 25 s on 4 vCPUs (Intel Xeon).", "Together these used 2.8 vCPU-minutes."]}}